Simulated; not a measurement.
{"formula": "Bi2CuO4", "space_group": "I4cm", "property": "altermagnetism and spin splitting", "method": {"name": "r²SCAN+U (U = 3 eV on Cu)", "program": "dft", "known_error": "Its classing of a given order agreed with a second analysis for all 137 antiferromagnets in our tests, and r²SCAN overstated the largest splitting by 40% in the one metal that we set against photoemission (Yang et al., arXiv:2405.12575)."}, "notes": ["The remaining notes are on the crystal's structure and ground state.", "A real form can lie above another if it is made at high pressure or temperature. DFT can also misrank two forms, as r²SCAN puts rutile above anatase, and hcp Co above bcc.", "In our tests on ten oxides and oxychlorides of divalent Cu, the gap in r²SCAN with a U missed measured ones by 0.4 eV on average, and was from 1.0 too narrow to 0.4 too wide.", "r²SCAN+U can choose the wrong magnetic order, or give one to a crystal that really has none.", "Where Cu is beyond divalent, the gap and the moments can be false: r²SCAN with a U gave both to LaCuO₃, whose films are paramagnetic metals (Wang et al., arXiv:2504.07369, 2025)."], "caution": "The crystal's structure or ground state is in some doubt; see the notes after the results.", "values": {"is_altermagnet": true, "largest_spin_moment_within_a_sphere_μB": 0.64, "wave_type": "g", "mean_splitting_in_the_top_1_eV_of_filled_states_eV": 0.004, "mean_splitting_in_the_bottom_1_eV_of_empty_states_eV": 0.002, "largest_splitting_in_those_filled_states_eV": 0.031, "is_clearly_below_other_sorts_of_order": true, "best_other_order_less_best_altermagnet_meV_per_magnetic_atom": 2.2}, "measured": ["Measured on Cu(BiO2)2 (P4/ncc): ordered moment 0.93 μB (for Cu, 1.5 K, neutron powder diffraction).", "Measured on CuBi2O4 (P4/ncc): ordered moment 0.85 μB (for Cu, by neutron diffraction)."], "structure": {"cell": {"a": 8.874, "c": 5.526}, "sites": [["Bi", "8c", 0.1698, 0.6698, 0], ["Cu", "4a", 0, 0, 0.2051], ["O", "16d", 0.1122, 0.1865, 0.1893]], "relaxed_in": "r²SCAN+U (U = 3 eV on Cu)", "starting_structure": "a calculated one from the Alexandria database"}, "ground_state": {"method": "r²SCAN+U", "program": "dft", "energy_above_hull_meV_per_atom": 91, "magnetic_order": "antiferromagnetic"}, "notes_on_the_results": {"notes": ["In the calculated order, spins are opposed in all of the Cu–Cu pairs at 2.76 Å. The real crystal's pattern can be another.", "It is an altermagnet, of g-wave type. No translation or inversion takes one spin's atoms to the other's, but a mirror does. So the two spins' bands are split, with a sign that changes across four surfaces through Γ. Of the orders that were searched, the best that isn't an altermagnet lies 2.2 meV per Cu higher. That compares the best order of each sort on the structure and k-points of the search's rougher runs, and so leaves out what each gains by relaxing. An order that alternates from cell to cell is no altermagnet. For each of the 3 distinct ways to double the cell, the one that is most like this order was also run, with no atom moved from this order's own relaxed structure. The lowest of those, which alternates across the (101) planes, lies 17 meV per Cu higher. The energy that is given for the best other order counts the lowest of the doubled cells too.", "The splittings leave out spin–orbit coupling, and are between each band and the same band of the other spin at its k-point. A mean splitting is over a mesh of 1,009 k-points that is skewed to keep off the planes where symmetry allows no splitting. The largest splitting found in the top 1 eV of the filled states is 0.031 eV, between −0.87 and −0.84 eV from the valence top, at a point near k = (0.67, 0.08, 0). Bands are paired in order of energy, which understates a splitting where they cross. Here k is in the reciprocal axes of the conventional cell.", "The remaining notes are on the crystal's structure and ground state.", "The crystal lies 91 meV per atom above another structure of this formula, a measured one (COD 1006031) in space group P4/ncc."]}, "run_times": {"this_property": ["r²SCAN+U single point with band energies (14 atoms, 180 k-points, bands at 504 k-points, spin-polarised): 93 s on 16 vCPUs (AMD EPYC).", "r²SCAN+U single point, 4 runs (spin-polarised): from 16 s (14 atoms, 6×6×6 k-mesh) to 52 s (28 atoms, 108 k-points) on 16 vCPUs (AMD EPYC), summing to 2.0 min.", "Together these used 57 vCPU-minutes."]}}